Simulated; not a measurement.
{"material": "Ti₃Rh₅ on 4H-SiC(0001)", "family": "contacts to silicon carbide", "design": {"semiconductor": "4H-SiC", "face": "(0001)", "contact": "Ti3Rh5"}, "name": "Ti₃Rh₅ on 4H-SiC(0001)", "semiconductor": "4H-SiC", "semiconductor_face": "(0001)", "contact": "Ti3Rh5", "contact_structure": "relaxed from COD 1523696", "contact_space_group": "Pbam", "spin": "none, so any magnetic order is left out", "terminating_element": null, "segregated_element": null, "method": "Periodic cells of alternating semiconductor and contact, each with two interfaces and its own orientation of the contact, which takes the strain. The learned potential PET-MAD chose each cell's endings and arrangement. Our DFT code then relaxed all but the semiconductor's middle in r²SCAN (PAW, 480 eV). A barrier joins r²SCAN's Fermi level to the bulk's HSE06 band edges through the electrostatic potential in that middle, with spin–orbit coupling in the valence edge. It is the named face's, and the interface energy is the mean of that face's and the opposite one's. The interface energy is against the bulk semiconductor and the strained contact, whose strain energy is the learned potential's, at the chemical potentials given, which are in the middle of any range that is left free, and against the pure element for any added atoms. That with no reservoir has each cell at the potentials that favour it least, of those that the two crystals allow. A relaxation has settled once its forces are under 0.12 eV/Å and the next step promises under 0.03 eV, or once they are under 0.35 eV/Å and two steps have gained under 0.03 eV.", "check_against_measurements": {"summary": "This method failed its comparison with measurements on such contacts. Against 8 published barriers of cleanly laid or reacted contacts on bare 6H-SiC, it was 0.39 eV off (root mean square), and 0.18 eV too high on average. Seven more, on oxygen-covered 3C-SiC, were 0.71 eV too low. Over all 15, the difference between two contacts was 0.51 eV off, which is worse than the 0.41 eV of predicting none, and had the right sign in only 12 of 23 pairs that differ by 0.2 eV or more. Most compounds, and interface energies, are unchecked. The calculated gaps are 0.11 to 0.14 eV under the measured ones in Hara's thesis (Kyoto University). So these values are this method's, and aren't known to be a real contact's.", "properties": {}}, "notes": ["on this polar face the barrier is rough, as the potential's slope in the semiconductor's middle is followed in a straight line to the face", "every interface is clean and at 0 K; the search lets the outer 3 to 4 Å of each crystal mix, which for a reactive metal can take up most or all of the contact, as that may be only 11 Å thick", "the search is short and can miss the lowest arrangement, and the barriers have no image lowering or band bending", "the k-mesh is shifted to leave out the zone's centre, so states at a band's very edge aren't sampled; a negative barrier means that the Fermi level lies in the band, and its size is rough", "VASP supplied the band edges' small steps from the k-mesh to the true extrema, and the spin–orbit shift", "the search could add or remove outer atoms, so the element that meets the contact needn't be the one that usually ends this face"], "caution": "Some of these results are doubtful; see the notes after them.", "electron_barrier_eV": 1.24, "hole_barrier_eV": 1.9, "hse06_band_gap_eV": 3.14, "interface_energy_J_per_m2": 1.47, "interface_energy_with_no_reservoir_J_per_m2": 1.86, "values_are": "means over the cells", "cells_without_a_result": 0, "barrier_standard_error_eV": 0.27, "barrier_standard_error_is": "from the 0.27 eV by which such a contact's cells usually scatter", "chemical_potentials_against_the_elements_eV": {"Si": -0.36, "C": -0.36, "Ti": -1.12, "Rh": -0.67}, "cells": [{"contact_face": "(010)", "contact_strains_percent": [-0.2, -0.8], "area_angstrom2": 65.5, "formula": "C64Rh45Si73Ti27", "electron_barrier_eV": 1.24, "hole_barrier_eV": 1.9, "interface_energy_J_per_m2": 1.47, "rough_electron_barrier_at_the_opposite_face_eV": 1.71, "k_mesh": [6, 2, 1], "largest_force_eV_per_angstrom": 0.042, "relaxation_settled": true, "thickest_mixed_layer_angstrom": 2.2, "contact_atoms": 72, "contact_atoms_over_3.6_angstrom_from_the_semiconductors": 45, "structure_from_the_learned_potential": {"lattice_angstrom": [[0.0, 5.327, 0.0], [-12.303, 0.0, 0.0], [-6.051, 0.614, 38.09]], "species": ["Rh", "Ti", "Ti", "Rh", "Ti", "Rh", "Rh", "Rh", "Rh", "Ti", "Ti", "Ti", "Si", "Rh", "Rh", "Rh", "Rh", "Rh", "Rh", "Si", "Ti", "Si", "Si", "Si", "Si", "Si", "Si", "C", "C", "C", "C", "C", "C", "C", "C", "Si", "Si", "Si", "Si", "Si", "Si", "Si", "Si", "C", "C", "C", "C", "C", "C", "C", "C", "Si", "Si", "Si", "Si", "Si", "Si", "Si", "Si", "C", "C", "C", "C", "C", "C", "C", "C", "Si", "Si", "Si", "Si", "Si", "Si", "Si", "Si", "C", "C", "C", "C", "C", "C", "C", "C", "Si", "Si", "Si", "Si", "Si", "Si", "Si", "Si", "C", "C", "C", "C", "C", "C", "C", "C", "Si", "Si", "Si", "Si", "Si", "Si", "Si", "Si", "C", "C", "C", "C", "C", "C", "C", "C", "Si", "Si", "Si", "Si", "Si", "Si", "Si", "Si", "C", "C", "C", "C", "C", "C", "C", "C", "Si", "Si", "Si", "Si", "Si", "Si", "Si", "Si", "C", "C", "C", "C", "C", "C", "C", "C", "Si", "Si", "Si", "Si", "Si", "Si", "Si", "Si", "Rh", "Ti", "Ti", "Rh", "Rh", "Si", "Rh", "Rh", "Ti", "Ti", "Ti", "Rh", "Rh", "Rh", "Rh", "Ti", "Ti", "Ti", "Rh", "Rh", "Rh", "Rh", "Rh", "Rh", "Ti", "Ti", "Ti", "Rh", "Rh", "Rh", "Ti", "Ti", "Ti", "Rh", "Rh", "Rh", "Rh", "Rh", "Rh", "Ti", "Ti", "Ti", "Rh", "Rh", "Rh", "Rh", "Rh", "Rh", "Ti", "Ti", "Ti", "Rh", "Rh", "Rh"], "cartesian_positions_angstrom": [[-7.774, 0.685, -14.278], [-7.766, 3.313, -14.181], [-11.968, 3.333, -14.1], [-11.955, 0.65, -14.089], [-3.612, 3.448, -13.994], [-3.596, 0.749, -13.951], [-5.724, 4.29, -13.03], [-9.886, 4.296, -13.049], [-1.573, 4.274, -12.755], [-10.017, 1.645, -12.784], [-5.636, 1.568, -12.709], [-1.549, 1.59, -12.393], [-8.049, -0.016, -12.094], [-3.867, 2.799, -11.365], [-7.718, 2.836, -11.389], [-11.692, 0.344, -11.287], [-3.51, 0.113, -11.246], [-11.723, 3.076, -11.257], [-6.34, 0.208, -10.65], [-1.424, 4.558, -10.137], [-9.493, 1.696, -9.996], [-5.992, 2.259, -9.792], [-2.736, 1.65, -9.701], [-10.503, 4.388, -9.689], [-0.347, 1.725, -9.678], [-4.658, 4.275, -9.651], [-8.153, 4.415, -9.635], [-1.522, 4.428, -8.042], [-9.238, 1.772, -7.887], [-6.138, 1.834, -7.889], [-3.062, 1.754, -7.862], [-12.304, 1.752, -7.843], [-10.774, 4.423, -7.824], [-4.598, 4.441, -7.808], [-7.718, 4.43, -7.803], [-7.697, 0.912, -7.286], [-0.015, 3.547, -7.283], [-3.037, 3.548, -7.284], [-4.617, 0.909, -7.258], [-10.752, 0.878, -7.242], [-1.53, 0.843, -7.244], [-9.249, 3.518, -7.2], [-6.16, 3.573, -7.202], [-12.317, 3.548, -5.371], [-1.538, 0.865, -5.354], [-9.234, 3.547, -5.319], [-10.765, 0.886, -5.344], [-6.151, 3.562, -5.326], [-7.682, 0.898, -5.366], [-3.057, 3.55, -5.374], [-4.615, 0.898, -5.36], [-10.775, 4.436, -4.724], [-12.304, 1.771, -4.731], [-7.693, 4.449, -4.721], [-9.225, 1.772, -4.721], [-4.604, 4.444, -4.73], [-6.152, 1.78, -4.722], [-1.535, 4.43, -4.719], [-3.072, 1.773, -4.733], [-10.765, 4.44, -2.836], [-12.303, 1.776, -2.836], [-7.69, 4.44, -2.836], [-9.227, 1.776, -2.836], [-4.614, 4.44, -2.836], [-6.152, 1.776, -2.836], [-1.538, 4.44, -2.836], [-3.076, 1.776, -2.836], [-9.227, 5.327, -2.205], [-10.765, 2.664, -2.205], [-6.152, 5.327, -2.205], [-7.69, 2.664, -2.205], [-3.076, 5.327, -2.205], [-4.614, 2.664, -2.205], [0.0, 0.0, -2.205], [-1.538, 2.664, -2.205], [-9.227, 5.327, -0.312], [-10.765, 2.664, -0.312], [-6.152, 5.327, -0.312], [-7.69, 2.664, -0.312], [-3.076, 5.327, -0.312], [-4.614, 2.664, -0.312], [0.0, 0.0, -0.312], [-1.538, 2.664, -0.312], [-10.765, 4.44, 0.312], [-12.303, 1.776, 0.312], [-7.69, 4.44, 0.312], [-9.227, 1.776, 0.312], [-4.614, 4.44, 0.312], [-6.152, 1.776, 0.312], [-1.538, 4.44, 0.312], [-3.076, 1.776, 0.312], [-10.765, 4.44, 2.199], [-12.303, 1.776, 2.199], [-7.69, 4.44, 2.199], [-9.227, 1.776, 2.199], [-4.614, 4.44, 2.199], [-6.152, 1.776, 2.199], [-1.538, 4.44, 2.199], [-3.076, 1.776, 2.199], [-12.303, 3.552, 2.83], [-1.538, 0.888, 2.83], [-9.227, 3.552, 2.83], [-10.765, 0.888, 2.83], [-6.152, 3.552, 2.83], [-7.69, 0.888, 2.83], [-3.076, 3.552, 2.83], [-4.614, 0.888, 2.83], [-12.306, 3.557, 4.73], [-1.537, 0.895, 4.722], [-9.228, 3.551, 4.733], [-10.762, 0.891, 4.726], [-6.15, 3.551, 4.734], [-7.688, 0.878, 4.728], [-3.072, 3.557, 4.73], [-4.616, 0.891, 4.726], [-10.768, 4.446, 5.348], [-12.301, 1.777, 5.343], [-7.689, 4.428, 5.365], [-9.218, 1.772, 5.347], [-4.609, 4.446, 5.348], [-6.16, 1.772, 5.348], [-1.537, 4.455, 5.347], [-3.077, 1.777, 5.343], [-9.208, 1.765, 7.238], [-6.169, 1.765, 7.238], [-12.297, 1.781, 7.233], [-3.08, 1.781, 7.234], [-10.773, 4.448, 7.241], [-4.604, 4.448, 7.242], [-1.537, 4.472, 7.249], [-7.688, 4.416, 7.273], [-4.638, 2.662, 7.83], [-10.739, 2.662, 7.828], [-1.537, 2.692, 7.823], [-6.144, 5.322, 7.873], [-9.233, 5.322, 7.873], [-7.689, 2.637, 7.921], [-12.3, 0.016, 7.898], [-3.077, 0.015, 7.898], [-4.655, 2.653, 9.688], [-10.724, 2.652, 9.687], [-1.538, 2.732, 9.689], [-9.244, 5.298, 9.766], [-6.135, 5.299, 9.767], [-7.691, 2.598, 9.884], [-12.299, 0.038, 9.843], [-3.081, 0.037, 9.843], [-12.301, 1.903, 10.298], [-3.078, 1.901, 10.297], [-7.689, 4.448, 10.358], [-10.749, 4.368, 10.415], [-4.629, 4.369, 10.415], [-6.08, 1.704, 10.531], [-9.3, 1.702, 10.534], [-1.538, 4.428, 10.52], [-7.681, 2.878, 12.282], [-12.118, 0.266, 12.263], [-3.249, 0.266, 12.265], [-11.872, 2.942, 12.458], [-3.496, 2.939, 12.461], [-7.684, 0.27, 12.548], [-9.785, 1.149, 13.105], [-5.583, 1.145, 13.114], [-9.743, 3.854, 13.392], [-5.621, 3.853, 13.392], [-1.53, 3.798, 13.627], [-1.532, 1.231, 13.797], [-11.713, 4.818, 14.676], [-3.65, 4.818, 14.678], [-7.679, 4.763, 14.692], [-7.678, 2.045, 14.968], [-11.672, 2.054, 15.059], [-3.688, 2.056, 15.063], [-1.53, 3.205, 16.004], [-5.682, 3.344, 15.951], [-9.677, 3.339, 15.942], [-1.532, 0.529, 16.409], [-5.65, 0.693, 16.238], [-9.712, 0.689, 16.24], [-11.74, 4.727, 17.292], [-3.625, 4.721, 17.296], [-7.675, 4.756, 17.284], [-11.748, 2.205, 17.647], [-3.611, 2.204, 17.648], [-7.68, 2.207, 17.608], [-1.523, 1.274, 18.764], [-5.65, 1.246, 18.742], [-9.715, 1.262, 18.745], [-1.522, 3.936, 18.767], [-5.658, 3.899, 18.793], [-9.706, 3.92, 18.757], [-11.749, 0.326, 19.879], [-3.597, 0.33, 19.869], [-7.691, 0.323, 19.883], [-11.737, 3.127, 20.251], [-3.602, 3.133, 20.236], [-7.701, 3.103, 20.279], [-1.516, 1.981, 21.135], [-5.656, 1.898, 21.213], [-9.708, 1.832, 21.269], [-1.511, 4.637, 21.554], [-5.686, 4.564, 21.551], [-9.691, 4.494, 21.532], [-11.68, 0.455, 22.504], [-3.643, 0.457, 22.458], [-7.723, 0.481, 22.518], [-11.695, 3.006, 22.878], [-3.631, 3.018, 22.849], [-7.713, 3.006, 22.966]]}, "structure_relaxed_in_r2scan": {"lattice_angstrom": [[0.0, 5.327, 0.0], [-12.303, 0.0, 0.0], [-6.048, 0.617, 38.127]], "species": ["Rh", "Ti", "Ti", "Rh", "Ti", "Rh", "Rh", "Rh", "Rh", "Ti", "Ti", "Ti", "Si", "Rh", "Rh", "Rh", "Rh", "Rh", "Rh", "Si", "Ti", "Si", "Si", "Si", "Si", "Si", "Si", "C", "C", "C", "C", "C", "C", "C", "C", "Si", "Si", "Si", "Si", "Si", "Si", "Si", "Si", "C", "C", "C", "C", "C", "C", "C", "C", "Si", "Si", "Si", "Si", "Si", "Si", "Si", "Si", "C", "C", "C", "C", "C", "C", "C", "C", "Si", "Si", "Si", "Si", "Si", "Si", "Si", "Si", "C", "C", "C", "C", "C", "C", "C", "C", "Si", "Si", "Si", "Si", "Si", "Si", "Si", "Si", "C", "C", "C", "C", "C", "C", "C", "C", "Si", "Si", "Si", "Si", "Si", "Si", "Si", "Si", "C", "C", "C", "C", "C", "C", "C", "C", "Si", "Si", "Si", "Si", "Si", "Si", "Si", "Si", "C", "C", "C", "C", "C", "C", "C", "C", "Si", "Si", "Si", "Si", "Si", "Si", "Si", "Si", "C", "C", "C", "C", "C", "C", "C", "C", "Si", "Si", "Si", "Si", "Si", "Si", "Si", "Si", "Rh", "Ti", "Ti", "Rh", "Rh", "Si", "Rh", "Rh", "Ti", "Ti", "Ti", "Rh", "Rh", "Rh", "Rh", "Ti", "Ti", "Ti", "Rh", "Rh", "Rh", "Rh", "Rh", "Rh", "Ti", "Ti", "Ti", "Rh", "Rh", "Rh", "Ti", "Ti", "Ti", "Rh", "Rh", "Rh", "Rh", "Rh", "Rh", "Ti", "Ti", "Ti", "Rh", "Rh", "Rh", "Rh", "Rh", "Rh", "Ti", "Ti", "Ti", "Rh", "Rh", "Rh"], "cartesian_positions_angstrom": [[-7.774, 0.667, -14.317], [-7.76, 3.257, -14.216], [-12.001, 3.354, -14.056], [-11.966, 0.642, -14.086], [-3.588, 3.379, -13.995], [-3.593, 0.673, -14.033], [-5.731, 4.275, -13.067], [-9.848, 4.292, -13.083], [-1.619, 4.305, -12.733], [-10.005, 1.648, -12.805], [-5.608, 1.573, -12.724], [-1.558, 1.596, -12.391], [-7.982, -0.105, -12.162], [-3.882, 2.875, -11.317], [-7.744, 2.801, -11.417], [-11.626, 0.352, -11.279], [-3.585, 0.176, -11.246], [-11.699, 3.083, -11.268], [-6.378, 0.222, -10.664], [-1.448, 4.578, -10.146], [-9.469, 1.689, -9.998], [-6.007, 2.267, -9.808], [-2.738, 1.685, -9.711], [-10.475, 4.372, -9.685], [-0.318, 1.721, -9.693], [-4.679, 4.312, -9.638], [-8.129, 4.365, -9.617], [-1.528, 4.437, -8.031], [-9.24, 1.773, -7.881], [-6.13, 1.836, -7.901], [-3.056, 1.762, -7.863], [-12.309, 1.757, -7.847], [-10.77, 4.424, -7.824], [-4.602, 4.445, -7.806], [-7.713, 4.422, -7.787], [-7.696, 0.908, -7.292], [-0.015, 3.552, -7.287], [-3.039, 3.554, -7.281], [-4.611, 0.913, -7.261], [-10.755, 0.877, -7.245], [-1.532, 0.852, -7.243], [-9.247, 3.519, -7.189], [-6.16, 3.57, -7.193], [-12.318, 3.549, -5.369], [-1.539, 0.866, -5.351], [-9.236, 3.548, -5.311], [-10.766, 0.888, -5.344], [-6.151, 3.561, -5.319], [-7.683, 0.901, -5.365], [-3.06, 3.551, -5.368], [-4.617, 0.899, -5.359], [-10.777, 4.438, -4.726], [-12.305, 1.773, -4.734], [-7.694, 4.451, -4.723], [-9.226, 1.773, -4.722], [-4.606, 4.446, -4.731], [-6.154, 1.78, -4.723], [-1.536, 4.43, -4.722], [-3.073, 1.774, -4.735], [-10.765, 4.44, -2.836], [-12.303, 1.776, -2.836], [-7.69, 4.44, -2.836], [-9.227, 1.776, -2.836], [-4.614, 4.44, -2.836], [-6.152, 1.776, -2.836], [-1.538, 4.44, -2.836], [-3.076, 1.776, -2.836], [-9.227, 5.327, -2.205], [-10.765, 2.664, -2.205], [-6.152, 5.327, -2.205], [-7.69, 2.664, -2.205], [-3.076, 5.327, -2.205], [-4.614, 2.664, -2.205], [0.0, 0.0, -2.205], [-1.538, 2.664, -2.205], [-9.227, 5.327, -0.312], [-10.765, 2.664, -0.312], [-6.152, 5.327, -0.312], [-7.69, 2.664, -0.312], [-3.076, 5.327, -0.312], [-4.614, 2.664, -0.312], [0.0, 0.0, -0.312], [-1.538, 2.664, -0.312], [-10.765, 4.44, 0.312], [-12.303, 1.776, 0.312], [-7.69, 4.44, 0.312], [-9.227, 1.776, 0.312], [-4.614, 4.44, 0.312], [-6.152, 1.776, 0.312], [-1.538, 4.44, 0.312], [-3.076, 1.776, 0.312], [-10.765, 4.44, 2.199], [-12.303, 1.776, 2.199], [-7.69, 4.44, 2.199], [-9.227, 1.776, 2.199], [-4.614, 4.44, 2.199], [-6.152, 1.776, 2.199], [-1.538, 4.44, 2.199], [-3.076, 1.776, 2.199], [-12.303, 3.552, 2.83], [-1.538, 0.888, 2.83], [-9.227, 3.552, 2.83], [-10.765, 0.888, 2.83], [-6.152, 3.552, 2.83], [-7.69, 0.888, 2.83], [-3.076, 3.552, 2.83], [-4.614, 0.888, 2.83], [-12.308, 3.558, 4.731], [-1.538, 0.896, 4.721], [-9.23, 3.552, 4.73], [-10.763, 0.892, 4.723], [-6.148, 3.552, 4.73], [-7.689, 0.879, 4.722], [-3.071, 3.558, 4.731], [-4.615, 0.892, 4.723], [-10.771, 4.448, 5.347], [-12.301, 1.777, 5.344], [-7.689, 4.43, 5.356], [-9.218, 1.773, 5.343], [-4.607, 4.448, 5.348], [-6.16, 1.773, 5.343], [-1.538, 4.458, 5.355], [-3.077, 1.777, 5.344], [-9.212, 1.767, 7.23], [-6.165, 1.767, 7.23], [-12.299, 1.785, 7.234], [-3.079, 1.786, 7.235], [-10.774, 4.452, 7.238], [-4.603, 4.453, 7.238], [-1.537, 4.48, 7.26], [-7.689, 4.421, 7.256], [-4.637, 2.668, 7.826], [-10.74, 2.667, 7.826], [-1.537, 2.699, 7.824], [-6.147, 5.322, 7.866], [-9.23, 5.322, 7.866], [-7.688, 2.641, 7.906], [-12.297, 0.024, 7.912], [-3.079, 0.024, 7.913], [-4.658, 2.656, 9.682], [-10.718, 2.655, 9.681], [-1.536, 2.738, 9.68], [-9.239, 5.297, 9.75], [-6.137, 5.298, 9.75], [-7.688, 2.598, 9.867], [-12.294, 0.058, 9.869], [-3.082, 0.059, 9.87], [-12.302, 1.934, 10.315], [-3.075, 1.934, 10.316], [-7.688, 4.448, 10.356], [-10.728, 4.363, 10.42], [-4.649, 4.364, 10.422], [-6.078, 1.701, 10.524], [-9.298, 1.7, 10.524], [-1.536, 4.418, 10.544], [-7.685, 2.892, 12.338], [-12.079, 0.256, 12.231], [-3.293, 0.256, 12.231], [-11.864, 2.933, 12.477], [-3.506, 2.932, 12.478], [-7.686, 0.234, 12.524], [-9.796, 1.115, 13.07], [-5.575, 1.115, 13.07], [-9.735, 3.848, 13.443], [-5.634, 3.848, 13.442], [-1.532, 3.797, 13.559], [-1.533, 1.229, 13.758], [-11.728, 4.872, 14.667], [-3.64, 4.872, 14.667], [-7.684, 4.826, 14.72], [-7.683, 2.057, 15.011], [-11.672, 2.089, 15.082], [-3.696, 2.092, 15.082], [-1.531, 3.262, 15.972], [-5.68, 3.396, 15.976], [-9.689, 3.392, 15.974], [-1.532, 0.583, 16.39], [-5.635, 0.744, 16.249], [-9.73, 0.742, 16.253], [-11.746, 4.754, 17.283], [-3.622, 4.751, 17.28], [-7.681, 4.782, 17.297], [-11.768, 2.236, 17.653], [-3.597, 2.236, 17.651], [-7.682, 2.233, 17.619], [-1.528, 1.253, 18.775], [-5.645, 1.247, 18.757], [-9.723, 1.252, 18.757], [-1.527, 3.924, 18.765], [-5.656, 3.905, 18.789], [-9.71, 3.913, 18.778], [-11.759, 0.265, 19.896], [-3.601, 0.264, 19.888], [-7.686, 0.268, 19.903], [-11.741, 3.074, 20.272], [-3.611, 3.078, 20.256], [-7.694, 3.047, 20.302], [-1.528, 1.923, 21.156], [-5.65, 1.819, 21.242], [-9.716, 1.781, 21.267], [-1.517, 4.566, 21.57], [-5.69, 4.478, 21.581], [-9.683, 4.439, 21.579], [-11.687, 0.385, 22.509], [-3.645, 0.397, 22.47], [-7.7, 0.412, 22.506], [-11.683, 2.937, 22.886], [-3.656, 2.962, 22.864], [-7.69, 2.931, 22.979]]}}], "notes_on_the_results": {"notes": ["in its cell the two crystals have mixed, so the interface isn't abrupt: the barrier there is that of the mixed layer found, and not of the contact's own crystal and face, and the interface energy includes the heat of that reaction, as far as this thin cell and short search let it go", "the search could add or remove atoms at the chemical potentials given, as if from a reservoir, and the interface energy includes what that gained; had the two crystals been their only source, with pure elements left over, the same cells would give 1.86 J/m², or less if those elements reacted in turn"]}, "run_times": ["structure search with the learned potential PET-MAD (209 atoms): 1,023 s on 16 vCPUs (AMD EPYC).", "r²SCAN relaxation in our DFT code (209 atoms): 427 s on 16 vCPUs (Intel Xeon).", "r²SCAN single point in our DFT code (209 atoms): 1,254 s on 16 vCPUs (AMD EPYC)."]}